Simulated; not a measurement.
{"formula": "MgTa2Ir3Sb3", "space_group": "Cc", "property": "point defect", "of": {"defect": "interstitial H"}, "method": {"name": "r²SCAN supercell at one k-point, searched from several starting structures in PBEsol, corrected for its size, and set against HSE06's band edges", "program": "VASP 6.6.1, with our DFT code for the band edges and the permittivity, and pydefect 0.10.1 for the correction", "known_error": "Hydrogen's levels were 0.07 eV from measured ones on average in eight semiconductors; formation energies were 0.5 eV off for Schottky and Frenkel pairs, nearly all in halides, and a like calculation of neutral oxygen vacancies was 0.8 eV off."}, "notes": ["Charges from +1 to −1 were calculated, in a supercell of 54 atoms whose images lie 9.8 Å apart. There, at one mean-value k-point, away from Γ, VASP relaxed 14 defect structures with PBEsol, and then, with r²SCAN, the best at each charge that the defect held. A relaxation stops, often at its first step in the second functional, once it is predicted to gain under 4 meV more in the first or 8 meV in the second, and that gain is counted. One that runs out of steps may have up to 50 meV left. The size correction (after Kumagai and Oba) uses a static permittivity of 22 to 23 by axis.", "H₂ is taken as no richer than at 1000 K and 1 bar, and all else is at 0 K.", "Only its likeliest places were calculated, so a lower one may have been missed. Only the nearest neighbours are listed, so longer bonds may be left out."], "caution": "The crystal's structure or ground state is in some doubt; see the notes after the results.", "structure": {"cell": {"a": 7.608, "b": 13.17, "c": 7.614, "beta": 109.51}, "sites": [["Mg", "4a", 0, 0.0856, 0], ["Ta", "4a", 0.0027, 0.2517, 0.5052], ["Ta", "4a", 0.0048, 0.4168, 0.0051], ["Ir", "4a", 0.3644, 0.4065, 0.1145], ["Ir", "4a", 0.3721, 0.2402, 0.6373], ["Ir", "4a", 0.3969, 0.0833, 0.1368], ["Sb", "4a", 0.2417, 0.0774, 0.7565], ["Sb", "4a", 0.2508, 0.2468, 0.2578], ["Sb", "4a", 0.2662, 0.4198, 0.7488]], "relaxed_in": "r²SCAN", "starting_structure": "a calculated one from the Open Quantum Materials Database"}, "values": {"host_band_gap_eV": 1.52, "stable_charges": [1, -1], "transition_levels": [{"charges": "+1/-1", "above_valence_band_eV": 1.09, "below_conduction_band_eV": 0.43}], "formation_energy_with_fermi_level_at_valence_band_top_eV": {"+1": 0.84, "-1": 3.02}, "formation_energy_with_fermi_level_in_mid_gap_eV": 1.6, "growth_for_these_energies": {"favours_the_defect": "most", "chemical_potentials_from_elements_at_0_K_eV": {"H": -0.71}, "in_equilibrium_with": ["H₂ gas at 1000 K and 1 bar"]}}, "ground_state": {"method": "r²SCAN", "program": "our DFT code", "energy_above_hull_meV_per_atom": 0, "magnetic_order": "none"}, "notes_on_the_results": {"notes": ["Aligned by the mean electrostatic potential, HSE06's valence-band top lies 0.27 eV below r²SCAN's, and its conduction-band bottom 0.16 eV above r²SCAN's, whose gap is 1.09 eV with the supercell's settings. These values leave out spin–orbit coupling, which narrows the ground state's gap by 0.10 eV. Unless it is said below, a deep level stays put while those edges move, so its depth changes by that edge's shift.", "The level (+1/−1) takes more than one electron at once (negative U), and there the charge 0 lies 0.42 eV higher by a hydrogen-like estimate.", "At a charge of +1, it has 1 Ir at 1.62 Å. At a charge of −1, it has 1 Ta at 1.82 Å.", "The remaining notes are on the crystal's structure and ground state.", "Without spin–orbit coupling, a narrow gap in r²SCAN of a compound of Sb, Te, Hg or Tl can be too wide as well as too narrow."]}, "run_times": {"this_property": ["Our DFT code, r²SCAN single point (18 atoms, 3×3×3 k-mesh): 22 s on 4 vCPUs (Intel Xeon).", "Our DFT code, HSE06 single point with band energies (18 atoms, 36 k-points, bands at 2 k-points): 4.2 min on 16 vCPUs (Intel Xeon).", "Our DFT code, r²SCAN single point with band energies (18 atoms, 63 k-points, bands at 4 k-points): 38 s on 4 vCPUs (Intel Xeon).", "Our DFT code, r²SCAN DFPT Γ-point phonons, permittivity and Born charges with their ground state (18 atoms, 4×4×4 k-mesh, further k-points of its own for the field's response): 5.5 min on 16 vCPUs (Intel Xeon).", "pydefect, finite-size charge corrections, 14 runs: 1 to 2 s each on 4 vCPUs (AMD EPYC), summing to 25 s.", "Its runs, timed or not, include those on the perfect crystal, and any on an element, but not those behind its hull of competing phases."]}}